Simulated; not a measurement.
{"formula": "HfTa2Se6", "space_group": "C2/m", "property": "orbital make-up of the electronic states", "method": {"name": "r²SCAN+rVV10, with Löwdin's projections of the states", "program": "our DFT code", "known_error": "In our tests on 61 crystals, our DFT code and VASP agreed within 0.05 eV on a centre and 1 point on a share nine times in ten, but another choice of orbitals often changes a share by 10 to 60% of itself, and typically moves a centre by 0.1 eV, or by 0.3 for an early metal's d and 0.7 for a metal's p."}, "notes": ["Our DFT code projects the states on free atoms' orbitals, made orthogonal by Löwdin's method, and our own script averages over energy, so counts and shares are approximate.", "A shell's centre is the mean energy of the middle 80% of its filled states, over all its element's atoms, and its marks are the means around their 10% and 90% points. Its count includes its share of the bonds, so a formally empty shell has one too.", "Energies are from the Fermi level, and states are counted down to −17 eV. A shell may have gaps between its marks, so its centre is a mean and needn't be a level. Weight in a distant band can pull a mark far out, and the centre too.", "Densities of states are of both spins, and are converged to about 5%, except beside narrow peaks and in dips. Those at the Fermi level are averaged over about 0.1 eV, so beside a steep edge they take in its tail.", "The rest of the states lies in shells that aren't named, such as most elements' outer s, or in no orbital, as between the atoms. Most metals' empty p shells aren't projected on, so their neighbours' counts and shares take in part of that weight.", "These states are calculated without spin–orbit coupling, which would split Hf 5d, Se 4p and Ta 5d."], "values": {"filled_shells": {"Hf 5d": {"electrons_per_atom": 2.8, "centre_eV": null, "lower_mark_eV": null, "upper_mark_eV": -1.6}, "Ta 5d": {"electrons_per_atom": 3.8, "centre_eV": null, "lower_mark_eV": null, "upper_mark_eV": -0.4}, "Se 4p": {"electrons_per_atom": 4.4, "centre_eV": -3.57, "lower_mark_eV": -5.5, "upper_mark_eV": -1.7}}, "states_at_the_fermi_level_per_eV_per_atom": 0.51, "mean_states_per_eV_per_atom_in_ranges_from_the_fermi_level": {"−1.5 to 0 eV": 0.26, "−0.3 to 0 eV": 0.39, "0 to 0.3 eV": 0.51, "0 to 1.5 eV": 0.42}, "shares_at_the_fermi_level_percent": {"Ta 5d": 63, "Se 4p": 27, "Hf 5d": 6, "the rest": 4}, "states_at_the_fermi_level_per_eV_per_atom_of_its_element": {"Hf 5d": 0.28, "Ta 5d": 1.44, "Se 4p": 0.2}}, "structure": {"cell": {"a": 13.954, "b": 3.566, "c": 8.814, "beta": 109.02}, "sites": [["Hf", "2a", 0, 0, 0], ["Ta", "4i", 0.3271, 0, 0.6555], ["Se", "4i", 0.0311, 0, 0.3143], ["Se", "4i", 0.3105, 0, 0.3565], ["Se", "4i", 0.3554, 0, 0.9669]], "relaxed_in": "r²SCAN+rVV10", "starting_structure": "a calculated one, made by putting other elements into a structure from the Materials Project or the Crystallography Open Database and relaxing it with the learned potential PET-OMat"}, "ground_state": {"method": "r²SCAN+rVV10", "program": "our DFT code", "energy_above_hull_meV_per_atom": 41, "magnetic_order": "none"}, "notes_on_the_results": {"notes": ["Part of Hf 5d lies far down, among the s bands, which pull its lower mark down to −11.5 eV, and can pull its centre too, which comes out at −4.14 eV, so neither is given as a value.", "Part of Ta 5d lies far down, among the s bands, which pull its lower mark down to −9.2 eV, and can pull its centre too, which comes out at −3.57 eV, so neither is given as a value.", "Within 1.5 eV of the Fermi level the density of states, per eV and atom and averaged over about 0.1 eV, is highest (0.57) at +1.20 eV. Within 1.5 eV of the Fermi level it is lowest (0.15) at −0.85 eV."]}, "run_times": {"this_property": ["Our DFT code, r²SCAN+rVV10 single point with density of states (9 atoms, 500 k-points, 2,888-point k-mesh for the density of states): 70 s on 16 vCPUs (AMD EPYC)."]}}